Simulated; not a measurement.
{"formula": "LiSrBS3", "space_group": "Pnma", "property": "Seebeck coefficient against doping and temperature", "of": {"carriers": "electrons"}, "method": {"name": "Boltzmann equation at a constant relaxation time, on HSE06's bands with spin–orbit coupling, as our own script fitted them to its levels and r²SCAN's", "program": "The DFT code and BoltzTraP2 26.3.1", "known_error": "In our only tests with gaps over 1 eV in r²SCAN, on three oxides and TiCoSb, whose gaps reach 2.2 eV, it fell short of all 14 measured coefficients, typically by a third. Our checks add no k-points between the lines that a note describes, so a value can occasionally be off by several times what they show, above all where many bands cross near an edge, as in a supercell."}, "notes": ["Each mass is that of one parabolic band with as many electrons and the same conductivity or Seebeck coefficient.", "The values without an axis are for grains of all orientations side by side.", "While one sign of carrier conducts, the coefficient depends on how the relaxation time changes with energy, and not on its length. The second set of values has scattering in proportion to the density of states, which in doped crystals missed measurements by more, nearly always falling short, and sometimes had the wrong sign.", "The highest power factor is sought among the dopings of 10¹⁷ to 10²¹ per cm³ that give the coefficient the carriers' own sign, and leave the Fermi level within 0.5 eV of the gap.", "Doping only moves the Fermi level in the static crystal's bands, which is crude at 10²¹ per cm³. Phonon drag and polarons are left out, and whether the crystal can be so doped or so heated isn't calculated.", "The remaining notes are on the crystal's structure and ground state.", "The gap in r²SCAN is typically 20 to 30% too narrow, by our tests."], "structure": {"cell": {"a": 7.554, "b": 9.118, "c": 7.071}, "sites": [["Li", "4a", 0, 0, 0], ["Sr", "4c", 0.1422, 0.25, 0.4725], ["B", "4c", 0.2135, 0.25, 0.0385], ["S", "4c", 0.023, 0.25, 0.878], ["S", "8d", 0.1969, 0.5793, 0.6321]], "relaxed_in": "r²SCAN", "starting_structure": "a measured one from the Crystallography Open Database"}, "values": {"net_doping_per_cm3": [1e+18, 1e+19, 1e+20, 1e+21], "seebeck_coefficient_microvolt_per_K": {"300 K": [-510, -314, -140, -48], "600 K": [-616, -418, -230, -93], "900 K": [-681, -483, -290, -125]}, "seebeck_coefficient_with_scattering_by_density_of_states_microvolt_per_K": {"300 K": [-454, -259, -89, 2], "600 K": [-544, -346, -158, -19], "900 K": [-601, -403, -210, -48]}, "seebeck_coefficient_by_axis_microvolt_per_K": {"a": {"300 K": [-498, -302, -127, -49], "600 K": [-599, -402, -215, -82], "900 K": [-664, -466, -273, -110]}, "b": {"300 K": [-515, -319, -146, -59], "600 K": [-628, -431, -244, -110], "900 K": [-698, -500, -307, -141]}, "c": {"300 K": [-509, -313, -137, -21], "600 K": [-600, -402, -211, -49], "900 K": [-650, -452, -256, -80]}}, "conductivity_over_relaxation_time_1e18_per_ohm_m_s": {"300 K": [0.025, 0.25, 2.4, 17], "600 K": [0.022, 0.22, 2.1, 16], "900 K": [0.018, 0.18, 1.8, 14]}, "conductivity_over_relaxation_time_by_axis_1e18_per_ohm_m_s": {"a": {"300 K": [0.013, 0.13, 1.2, 7.1], "600 K": [0.01, 0.1, 0.95, 6.3], "900 K": [0.0079, 0.079, 0.75, 5.4]}, "b": {"300 K": [0.04, 0.4, 3.9, 33], "600 K": [0.037, 0.37, 3.6, 31], "900 K": [0.033, 0.33, 3.2, 28]}, "c": {"300 K": [0.023, 0.23, 2.1, 12], "600 K": [0.019, 0.18, 1.7, 10], "900 K": [0.014, 0.14, 1.3, 8.1]}}, "fermi_level_above_the_conduction_band_bottom_eV": {"300 K": [-0.09, -0.02, 0.06, 0.24], "600 K": [-0.24, -0.12, 0.02, 0.21], "900 K": [-0.42, -0.24, -0.05, 0.18]}, "conductivity_mass_in_electron_masses": {"300 K": [1.1, 1.1, 1.2, 1.6], "600 K": [1.3, 1.3, 1.3, 1.8], "900 K": [1.5, 1.6, 1.6, 2.0]}, "seebeck_mass_in_electron_masses": {"300 K": [1.1, 1.1, 1.2, 1.6], "600 K": [1.3, 1.3, 1.3, 1.7], "900 K": [1.4, 1.4, 1.5, 1.6]}, "highest_power_factor_over_relaxation_time_1e10_W_per_m_K2_s": {"300 K": 4.7, "600 K": null, "900 K": 23}, "doping_at_that_power_factor_per_cm3": {"300 K": 1e+20, "600 K": null, "900 K": 6e+20}, "seebeck_coefficient_at_that_power_factor_microvolt_per_K": {"300 K": -126, "600 K": null, "900 K": -154}, "gap_of_these_bands_eV": 3.42}, "ground_state": {"method": "r²SCAN", "program": "dft", "energy_above_hull_meV_per_atom": 0, "magnetic_order": "none"}, "notes_on_the_results": {"notes": ["The bands are r²SCAN's, corrected by a fit to HSE06's own levels at 35 k-points. Near the edges the fit misses a point that is left out of it by about 2 meV, on average.", "The bands have a gap of 3.42 eV, against a gap of 2.77 eV in r²SCAN with spin–orbit coupling.", "Within 0.3 eV of their bottom, the conduction bands have minima at Γ (one valley) and at the zone-boundary point k = (0, 0, 0.5) (one valley, 0.29 eV higher). Here k is in the reciprocal axes of the conventional cell. Valleys with a barrier of under 15 meV between them count as one. Where two bands cross, the interpolation can make the crossing look like a valley.", "The sums count the calculated bands' states within 1.2 eV of the band edges, with BoltzTraP2's limit on the Fermi function's argument (fd._FD_XMAX) set to 60. For the second set, our script finds the mean squared velocity at each energy in bins of 0.005 meV, on up to eight randomly shifted k-meshes.", "BoltzTraP2 interpolated the bands from 441 k-points that symmetry leaves distinct, and misses further points near the edges by about 1 meV. The crystal's lattice planes lie up to 9.1 Å apart, so each k-point near a band edge was put on a line of 16 across the zone, at right angles to those planes. As a check, the sums were repeated with lines of half as many, and with a Fourier series that is smoother from one line to the next, each time with other random shifts. That changes the given tables of Seebeck coefficients and conductivities by 4% or less, with a coefficient's size taken as at least 86 μV/K and at most 500. Any that it changes by over 5%, or doesn't give, is null, as is an axis's coefficient wherever its conductivity is. So is any mass or power factor that rests on one, or itself changes by over 10%, or whose best doping isn't settled."]}, "run_times": {"this_property": ["r²SCAN+SOC single point with band energies, 3 runs (24 atoms, 24 k-points): from 17 s (bands at 5 k-points) to 69 s (bands at 76 k-points) on 16 vCPUs, summing to 1.8 min.", "Gaussian-process model of a hybrid's correction to the bands, 3 runs: 1 to 2 s each on 4 vCPUs (Intel Xeon), summing to 5 s.", "HSE06+SOC single point with band energies, 2 runs (24 atoms, 8 k-points, light settings): 56 s (bands at 12 k-points) and 2.5 min (bands at 18 k-points) on 32 vCPUs.", "r²SCAN+SOC single point with band energies, 4 runs (24 atoms, 24 k-points): from 79 s (bands at 93 k-points) to 6.7 min (bands at 94 k-points) on 16 vCPUs (Intel Xeon), summing to 14 min.", "BoltzTraP2, band interpolation and Boltzmann transport, 3 runs (24 atoms, 16 bands): from 12 s to 13 s (both of those: 441 irreducible k-points) on 4 vCPUs (AMD EPYC), summing to 37 s.", "BoltzTraP2, band interpolation and search for valleys (24 atoms, 16 bands, 72 irreducible k-points): 2 s on 4 vCPUs (AMD EPYC).", "Together these used 6.1 vCPU-hours."]}}